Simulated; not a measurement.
{"material": "amorphous Zn₆₄In₃₆ oxide", "family": "amorphous oxide semiconductors", "design": {"base": "Zn", "second": "In", "second_percent": 36, "third": null, "third_percent": 0, "fourth": null, "fourth_percent": 0}, "nominal_atomic_percent": {"In": 16.51, "O": 54.13, "Zn": 29.36}, "method": "One cell of this glass, which learned potentials quenched from the melt and DFT then relaxed. One cell's values scatter about the glass's. Springs kept the hot anions from pairing. So fast a quench leaves more disorder than a real glass has, and the composition may really crystallise or unmix. VASP then calculated the cells in r²SCAN+rVV10 at one k-point, without spin. A cell counts as relaxed if no force is over 0.15 eV/Å. A learned potential proposes how the ions follow a strain or a field, and directions in which it slides are pinned. That can leave one cell's modulus a fifth too high. The moduli are Voigt's averages, an upper bound. Neighbours are counted within 1.32 times the cation's usual distance to its three nearest anions, and their means are over the cations. The mean bond length averages each kind of bond's median. The formation energy is from the elements' crystals and molecules, whose runs had their own cutoff and k-meshes, with no correction. The electrons' responses are plain r²SCAN's. ε∞ is from our DFT code, by perturbation theory on a 3×3×3 mesh, with the cells as VASP had relaxed them. The ions' part of κ is VASP's, with Born charges from a finite field at one k-point. The spectrum is VASP's, of independent electrons on a 3×3×3 mesh, with the empty bands raised by HSE06's shift. Tauc's line is fitted where α is 30,000 to 200,000 per cm, and no gap is given where it ends well below the cells' lowest transitions. The index is at 633 nm, from our DFT code's ε∞, with that spectrum's dispersion.", "check_against_measurements": {"summary": "Against measurements on dense films and bulk glasses of oxides and oxynitrides, this method's mean error, and its root-mean-square error in a change, were: density 1% low and 5% (45 cases); Young's modulus 18% low and 21% (29 cases); index 1% high and 3% (34 cases); dielectric constant κ 3% low and 37% (76 cases); Tauc gap 13% low and 23% (31 cases, and 1 with no value). Over amorphous materials of all sorts, they were 1% high and 2% for 50 bond lengths, and 1% high and 13% for 53 coordination numbers. No formation energy or thermal conductivity was compared. Those cases had ε∞ from VASP's finite field at one k-point, so the index and κ with our DFT code's ε∞ haven't been compared with measurements.", "properties": {"density": {"bar": "met", "least_change_taken_as_resolved": "12%"}, "Young's modulus": {"bar": "missed, with an error in a change of 21% (23% among films), against a bar of 11% and 64% for predicting no change", "least_change_taken_as_resolved": "26%"}, "refractive index": {"bar": "missed, with an error in a change of 4.1% among films, against a bar of 3.5% and 19% for predicting no change", "least_change_taken_as_resolved": "7%"}, "dielectric constant κ": {"bar": "missed, with an error in a change of 37% (45% among films), against a bar of 15% and 90% for predicting no change", "least_change_taken_as_resolved": "57%"}, "mean bond length": {"bar": "missed, with an error in a change of 2.7% among films, against a bar of 2% and 22% for predicting no change", "least_change_taken_as_resolved": "4%"}, "mean coordination number": {"bar": "missed, with an error in a change of 13% (15% among films), against a bar of 10% and 69% for predicting no change", "least_change_taken_as_resolved": "17%"}}}, "atoms_in_the_cell": {"In": 16, "O": 53, "Zn": 29}, "density_g_per_cm3": 6.2, "youngs_modulus_gpa": 102.285, "mean_coordination": 4.689, "mean_bond_length_angstrom": 2.065, "formation_energy_ev_per_atom": -1.621, "static_dielectric_constant": 14.248, "refractive_index": 2.257, "bulk_modulus_gpa": 105.476, "shear_modulus_gpa": 38.212, "electronic_dielectric_constant": 4.579, "hse06_gap_between_levels_at_gamma_ev": 2.013, "failures": [], "structure_from_the_learned_potential": {"cubic_cell_side_angstrom": 10.724, "positions_angstrom": {"In": [[6.745, 8.079, 3.232], [6.021, 1.956, 6.895], [6.331, 2.836, 3.561], [1.523, 1.292, 4.448], [1.0, 6.668, 5.721], [8.934, 0.973, 10.442], [4.138, 8.414, 1.248], [5.023, 0.484, 9.452], [7.771, 8.188, 0.251], [0.587, 3.95, 0.157], [0.088, 9.831, 7.26], [9.227, 1.886, 7.043], [6.646, 5.206, 5.471], [9.065, 5.9, 3.069], [8.662, 7.47, 6.548], [0.15, 8.632, 0.496]], "O": [[8.46, 9.469, 6.927], [4.584, 6.714, 0.017], [4.915, 7.039, 2.745], [10.563, 8.428, 5.603], [2.392, 1.796, 2.431], [10.489, 3.525, 6.725], [2.302, 7.454, 4.198], [4.568, 4.742, 8.488], [9.068, 9.826, 0.662], [0.606, 10.403, 3.203], [6.779, 4.614, 10.618], [1.482, 5.49, 9.522], [10.321, 7.627, 2.45], [5.594, 8.928, 4.789], [9.705, 4.59, 1.566], [10.612, 0.682, 5.845], [8.209, 9.921, 3.735], [4.58, 1.958, 0.159], [10.2, 6.258, 7.205], [7.116, 0.628, 9.473], [5.046, 3.915, 2.246], [7.664, 1.283, 5.593], [10.473, 2.005, 0.719], [7.56, 3.138, 7.718], [2.033, 7.684, 1.031], [5.614, 0.983, 3.081], [2.047, 10.557, 7.854], [1.791, 2.844, 9.387], [0.517, 8.51, 8.912], [1.345, 10.392, 10.719], [5.636, 10.498, 7.155], [2.024, 4.868, 1.552], [7.464, 5.802, 7.29], [2.215, 5.25, 6.685], [4.128, 9.484, 10.081], [7.488, 6.66, 1.783], [10.264, 2.311, 3.786], [7.685, 1.922, 1.505], [4.707, 5.922, 5.681], [10.025, 0.772, 8.625], [5.389, 3.326, 5.416], [6.327, 9.241, 1.465], [7.872, 6.926, 4.659], [3.608, 8.081, 7.768], [7.769, 4.261, 3.959], [9.459, 7.033, 10.468], [9.728, 4.253, 9.464], [4.345, 1.877, 8.083], [2.26, 3.32, 4.574], [0.15, 5.554, 4.146], [2.96, 10.557, 5.114], [3.556, 9.942, 2.463], [6.854, 8.116, 9.133]], "Zn": [[4.21, 7.337, 4.521], [3.667, 9.989, 6.88], [7.217, 9.803, 8.333], [7.038, 10.072, 5.586], [5.673, 5.675, 1.393], [0.009, 6.642, 9.046], [2.12, 9.279, 3.652], [1.318, 6.492, 2.585], [3.755, 6.181, 7.518], [6.15, 2.967, 0.652], [1.258, 1.008, 9.253], [2.351, 9.134, 9.237], [4.989, 7.848, 9.141], [9.344, 2.813, 2.193], [6.463, 4.698, 8.698], [1.028, 0.735, 1.54], [0.274, 3.796, 4.856], [3.995, 0.995, 1.733], [3.039, 3.63, 2.642], [3.596, 4.227, 5.593], [4.6, 10.446, 4.104], [9.079, 4.635, 7.699], [10.018, 8.996, 3.758], [2.774, 6.054, 0.071], [3.686, 3.239, 9.271], [9.252, 0.773, 4.372], [8.621, 5.221, 0.041], [1.187, 4.161, 7.989], [7.232, 0.1, 2.151]]}}, "structure_relaxed_by_dft": {"cubic_cell_side_angstrom": 10.706, "positions_angstrom": {"In": [[6.733, 8.067, 3.234], [6.001, 1.958, 6.863], [6.348, 2.815, 3.545], [1.524, 1.288, 4.445], [0.987, 6.655, 5.716], [8.911, 1.002, 10.42], [4.14, 8.396, 1.237], [4.979, 0.504, 9.403], [7.76, 8.176, 0.245], [0.589, 3.942, 0.161], [0.091, 9.82, 7.25], [9.206, 1.88, 7.026], [6.637, 5.202, 5.45], [9.054, 5.896, 3.066], [8.625, 7.462, 6.575], [0.15, 8.624, 0.503]], "O": [[8.451, 9.473, 6.913], [4.597, 6.706, 0.003], [4.908, 7.028, 2.744], [10.546, 8.416, 5.608], [2.392, 1.784, 2.439], [10.457, 3.517, 6.712], [2.289, 7.433, 4.198], [4.554, 4.751, 8.492], [9.048, 9.826, 0.652], [0.59, 10.387, 3.203], [6.766, 4.604, 10.607], [1.469, 5.473, 9.507], [10.31, 7.619, 2.436], [5.585, 8.909, 4.795], [9.709, 4.597, 1.561], [10.592, 0.68, 5.837], [8.188, 9.888, 3.724], [4.553, 1.958, 0.145], [10.175, 6.246, 7.2], [7.079, 0.628, 9.496], [5.047, 3.9, 2.247], [7.645, 1.295, 5.554], [10.455, 2.004, 0.72], [7.537, 3.113, 7.718], [2.04, 7.676, 1.012], [5.607, 0.971, 3.077], [2.051, 10.545, 7.849], [1.782, 2.836, 9.383], [0.513, 8.511, 8.899], [1.348, 10.367, 0.006], [5.625, 10.487, 7.152], [2.034, 4.856, 1.54], [7.439, 5.789, 7.283], [2.204, 5.238, 6.671], [4.142, 9.468, 10.061], [7.483, 6.652, 1.786], [10.259, 2.302, 3.777], [7.668, 1.935, 1.525], [4.704, 5.911, 5.681], [9.994, 0.765, 8.61], [5.391, 3.321, 5.385], [6.313, 9.215, 1.454], [7.865, 6.922, 4.666], [3.597, 8.07, 7.753], [7.771, 4.26, 3.94], [9.442, 7.02, 10.442], [9.69, 4.177, 9.463], [4.317, 1.907, 8.035], [2.259, 3.3, 4.582], [0.147, 5.549, 4.139], [2.945, 10.527, 5.104], [3.554, 9.912, 2.458], [6.881, 8.09, 9.085]], "Zn": [[4.194, 7.323, 4.523], [3.66, 9.95, 6.859], [7.216, 9.813, 8.328], [7.03, 10.059, 5.568], [5.666, 5.658, 1.402], [0.022, 6.645, 9.025], [2.106, 9.253, 3.628], [1.325, 6.472, 2.57], [3.739, 6.172, 7.5], [6.128, 2.956, 0.642], [1.251, 1.005, 9.249], [2.357, 9.115, 9.235], [5.007, 7.838, 9.105], [9.336, 2.823, 2.195], [6.45, 4.69, 8.689], [1.02, 0.739, 1.544], [0.273, 3.791, 4.847], [3.993, 0.984, 1.727], [3.043, 3.619, 2.639], [3.597, 4.208, 5.594], [4.588, 10.424, 4.1], [9.054, 4.625, 7.705], [10.002, 8.967, 3.768], [2.786, 6.041, 0.051], [3.665, 3.25, 9.257], [9.244, 0.762, 4.35], [8.607, 5.211, 0.039], [1.171, 4.145, 7.969], [7.217, 0.097, 2.122]]}}, "run_times": ["melt and quench on the learned potential PET-MAD-S 1.6, 6 runs (96 to 98 atoms): 2,405 to 6,053 s each on 16 vCPUs (AMD EPYC, Intel Xeon).", "r²SCAN response to a field in our DFT code, 4 runs (96 to 98 atoms): 27 to 34 s each on one H100."]}